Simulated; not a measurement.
{"material": "amorphous SiO₂/largely crystalline HfO₂ with an oxide layer of 50% Bi and 50% Sc, at 3.6×10¹⁴ cations/cm²", "family": "thinner and thicker dipole layers between amorphous silica and largely crystalline hafnia", "design": {"dopant": "Sc", "codopant": "Bi", "share": 50, "cations": 4}, "added_cations_1e14_per_cm2": {"Bi": 1.81, "Sc": 1.81}, "method": "Learned potentials made this structure. NEP89 quenched the two films, and PET-MAD relaxed them, and then, with every mass set to 25 u, melted the middle of the stack at 5000 K, held it at 3200 K for 4.5 ps, cooled it to 1400 K in 9 ps and then to 100 K, and relaxed it. r²SCAN at 500 eV (PAW, Γ point, dipole correction) then relaxed it for up to 12 steps, towards 0.12 eV/Å. Atoms tagged 0 stayed where the potentials put them, and those tagged 2 moved as one body. The undoped stacks' and crystalline oxides' values were calculated beforehand in the DFT code, with the same PAW files. A threshold shift is the vacuum step of a blank, which is the same stack with a layer of HfO₂, less this stack's. The blank's layer has as many cations as this one. What HSE06 adds to the blank is taken from a blank with eight. No cell was tested for whether bonds still join the silica to the hafnia.", "check_against_measurements": "At this dose the method failed its check. With La, Al and Y, mean shifts from the blank were 0.165 V off, where predicting no shift gives 0.166, though the three came out in the measured order. From the stack with no layer, which wasn't the check's zero, they were 0.05 V off. The measured values were interpolated or scaled from other doses, and the other elements and quantities are unchecked at this one. No measured shift was compared for Bi. Measured with Sc alone, in other stacks: −0.05 V for a whole film of its oxide, with fixed charge taken out (Adachi et al., ECS Transactions 11(4), 157, 2007).", "limits": "There is no silicon channel, gate metal or fixed charge, and the layer was put at the interface by hand. The potentials have no explicit long-range electrostatics. PET-MAD's energies favour large dipoles more than r²SCAN's do, so it probably exaggerates differences between layers. The slab's free faces can set its gap. The melt's height is fixed by an assumed volume for each oxide, which the added thickness mostly repeats.", "note": "This is one small glass. Its step scatters from glass to glass by 0.6 to 1.2 V, depending on the layer, so only the mean of many is a prediction. A state's shares are as the DFT code divides it among the atoms, and another division would give other shares.", "zero_of_the_shifts": "The blank only adds HfO₂ to HfO₂, which should shift nothing, yet its vacuum step lies 0.21 ± 0.05 V from that of the stack with no layer, for an unknown cause. So the zero of these shifts is unsure by about that much, and those from the blank were mostly more negative than the measured ones.", "threshold_shift_of_all_cells_V": {"mean": -0.332, "standard_error": 0.062, "cells": 126, "mean_from_the_stack_with_no_layer": -0.119}, "r2SCAN": {"vacuum_step_hafnia_less_silica_eV": -1.66, "slab_gap_eV": 4.149, "highest_filled_state_shares": {"O": 0.93, "Si": 0.01, "Hf": 0.04, "Bi": 0.01, "Sc": 0.0}, "lowest_empty_state_shares": {"O": 0.42, "Si": 0.0, "Hf": 0.57, "Bi": 0.01, "Sc": 0.0}, "threshold_shift_V": 0.045, "largest_force_left_eV_per_angstrom": 0.084, "dopants": {"Bi": {"effective_coordination_number": 3.45, "oxygen_bond_angstrom": 2.186, "share_of_its_oxygens_on_Si": 0.14, "share_of_its_oxygens_on_Hf": 1.0}, "Sc": {"effective_coordination_number": 5.04, "oxygen_bond_angstrom": 2.098, "share_of_its_oxygens_on_Si": 0.67, "share_of_its_oxygens_on_Hf": 0.67}}, "Si_O_Si_bridges": 43, "oxygens_on_one_Si": 10, "O_O_bonds": 0}, "structure_from_the_learned_potentials": {"cell_angstrom": [10.5, 10.5, 28.0], "elements": "O O Si O O O O Si O O O Si O O O Si O Si Si O O O O O O O Si O Si Si O O O Si O O Si O Si O Si O O O O Si O O Si O Si O O O O Si O O Si O O Si Si O O Si Si O Si Si O O O O Hf O O O O O O O O O Hf Hf O Hf Hf O O Hf O Hf O O O Hf O Hf Hf O O O O O O Hf Hf O O O Hf Hf O O Hf O Hf O O Hf O O O Hf O O O O Hf Hf O Hf O O O Hf O O O O Hf Hf Bi Sc O O O Sc O O Bi O", "tags": "1000100110000110010010110010011010101111100110011111001110000100111100112212111222122212111221121121212122212211121212112222122111122211211121211111111111", "positions_angstrom": [[6.436, 9.051, 9.968], [10.329, 9.98, 5.53], [3.38, 1.358, 6.233], [6.757, 5.049, 8.427], [0.857, 9.278, 9.912], [6.169, 8.656, 5.73], [4.841, 9.188, 7.912], [3.78, 9.009, 12.116], [10.187, 4.243, 13.556], [3.032, 5.545, 5.305], [8.821, 7.913, 5.606], [7.364, 7.682, 6.273], [7.902, 3.769, 6.458], [8.493, 7.533, 10.401], [3.187, 1.966, 10.478], [0.332, 0.782, 6.348], [10.494, 8.426, 7.638], [4.214, 2.067, 9.226], [10.331, 9.633, 8.727], [9.469, 2.91, 8.454], [9.528, 4.101, 10.947], [4.723, 3.605, 9.054], [5.641, 5.859, 10.629], [5.342, 0.901, 9.448], [10.488, 4.592, 6.75], [1.016, 7.548, 5.339], [10.328, 3.444, 9.714], [3.54, 8.05, 5.967], [9.413, 3.357, 6.893], [6.709, 3.712, 12.498], [1.685, 2.875, 12.463], [0.295, 0.471, 7.952], [0.596, 2.135, 10.215], [10.304, 8.426, 6.008], [5.989, 3.897, 15.997], [1.853, 0.997, 5.913], [1.03, 9.411, 11.511], [6.583, 3.472, 10.874], [4.579, 0.423, 14.543], [5.419, 4.548, 13.086], [1.784, 1.844, 11.257], [9.912, 2.078, 6.026], [6.963, 6.157, 5.97], [7.797, 5.016, 12.613], [0.861, 4.61, 9.224], [3.625, 4.202, 6.071], [1.872, 6.428, 7.47], [2.218, 8.501, 12.142], [7.781, 8.498, 9.302], [4.008, 9.449, 10.565], [5.92, 4.527, 9.759], [2.697, 9.716, 19.005], [3.558, 1.579, 7.84], [3.666, 2.724, 5.381], [3.887, 10.372, 15.915], [5.112, 9.789, 9.417], [3.962, 10.229, 13.208], [4.324, 0.111, 5.766], [2.386, 6.914, 5.987], [5.187, 4.408, 6.438], [7.48, 7.823, 7.873], [9.054, 7.805, 11.913], [4.714, 9.126, 6.311], [2.556, 3.998, 7.294], [10.088, 9.025, 12.119], [1.098, 3.451, 13.864], [9.406, 4.922, 12.323], [1.479, 0.401, 11.886], [6.7, 4.818, 6.816], [1.29, 4.928, 7.706], [2.246, 4.497, 14.25], [8.79, 9.766, 9.16], [6.402, 5.681, 22.631], [1.152, 8.435, 20.87], [4.614, 10.466, 17.965], [1.144, 5.707, 20.679], [8.12, 9.062, 16.745], [2.806, 4.151, 19.069], [10.104, 7.09, 18.014], [4.656, 8.436, 20.858], [4.654, 0.461, 20.674], [6.402, 0.43, 22.626], [3.422, 3.408, 16.479], [2.9, 5.682, 22.625], [9.905, 9.554, 21.168], [8.15, 1.718, 22.263], [9.926, 9.396, 19.075], [8.151, 6.966, 22.26], [1.456, 1.13, 18.722], [1.505, 7.844, 16.269], [3.366, 1.605, 18.482], [4.652, 1.719, 22.257], [4.651, 3.185, 20.868], [4.603, 3.272, 17.981], [9.961, 4.43, 19.091], [9.902, 8.119, 22.695], [6.695, 6.961, 18.31], [8.476, 3.509, 18.078], [6.4, 8.122, 22.682], [4.582, 7.009, 18.852], [4.652, 6.971, 22.252], [10.377, 2.104, 18.023], [6.4, 2.872, 22.692], [6.629, 3.757, 18.846], [1.148, 3.182, 20.867], [9.899, 5.677, 22.631], [8.158, 8.431, 20.87], [10.114, 1.141, 16.06], [9.897, 4.301, 21.16], [9.898, 2.87, 22.688], [6.329, 9.542, 18.998], [4.665, 2.026, 14.434], [8.059, 8.47, 18.54], [2.898, 4.303, 21.16], [5.64, 1.514, 17.306], [2.905, 8.121, 22.682], [1.125, 8.542, 18.127], [9.905, 0.429, 22.64], [4.11, 4.111, 14.806], [2.471, 6.993, 18.716], [2.899, 2.871, 22.688], [2.905, 9.554, 21.157], [8.157, 0.456, 20.682], [4.653, 5.706, 20.675], [0.986, 10.452, 17.15], [1.15, 1.718, 22.26], [2.906, 0.43, 22.624], [4.751, 5.411, 17.845], [8.335, 5.081, 16.825], [4.448, 8.35, 17.34], [6.397, 5.847, 16.534], [6.402, 4.303, 21.162], [8.148, 3.178, 20.868], [1.149, 6.968, 22.259], [8.394, 2.207, 16.457], [6.996, 7.2, 15.221], [8.149, 5.706, 20.679], [1.264, 5.279, 18.543], [9.896, 6.459, 12.267], [9.205, 10.381, 14.819], [1.147, 0.46, 20.679], [0.824, 4.958, 16.664], [6.408, 9.554, 21.157], [7.668, 9.103, 14.793], [3.464, 7.955, 15.423], [6.063, 6.488, 12.441], [7.788, 8.064, 12.889], [4.536, 6.035, 15.347], [0.714, 2.273, 14.909], [6.693, 2.112, 15.34], [4.707, 7.835, 12.675], [7.227, 2.555, 13.445], [10.023, 6.342, 15.983], [6.19, 10.469, 14.719]]}, "structure_after_r2SCAN": {"cell_angstrom": [10.5, 10.5, 28.0], "elements": "O O Si O O O O Si O O O Si O O O Si O Si Si O O O O O O O Si O Si Si O O O Si O O Si O Si O Si O O O O Si O O Si O Si O O O O Si O O Si O O Si Si O O Si Si O Si Si O O O O Hf O O O O O O O O O Hf Hf O Hf Hf O O Hf O Hf O O O Hf O Hf Hf O O O O O O Hf Hf O O O Hf Hf O O Hf O Hf O O Hf O O O Hf O O O O Hf Hf O Hf O O O Hf O O O O Hf Hf Bi Sc O O O Sc O O Bi O", "tags": "1000100110000110010010110010011010101111100110011111001110000100111100112212111222122212111221121121212122212211121212112222122111122211211121211111111111", "positions_angstrom": [[6.46, 9.042, 9.972], [10.329, 9.98, 5.53], [3.38, 1.358, 6.233], [6.757, 5.049, 8.427], [0.856, 9.246, 9.89], [6.169, 8.656, 5.73], [4.841, 9.188, 7.912], [3.73, 8.844, 11.998], [10.084, 4.114, 13.538], [3.032, 5.545, 5.305], [8.821, 7.913, 5.606], [7.364, 7.682, 6.273], [7.902, 3.769, 6.458], [8.57, 7.476, 10.285], [3.2, 1.914, 10.48], [0.332, 0.782, 6.348], [10.494, 8.426, 7.638], [4.224, 2.056, 9.225], [10.331, 9.633, 8.727], [9.469, 2.91, 8.454], [9.517, 4.001, 10.926], [4.723, 3.605, 9.054], [5.699, 5.779, 10.695], [5.339, 0.876, 9.457], [10.488, 4.592, 6.75], [1.016, 7.548, 5.339], [10.357, 3.401, 9.694], [3.54, 8.05, 5.967], [9.413, 3.357, 6.893], [6.681, 3.532, 12.386], [1.635, 2.799, 12.401], [0.295, 0.471, 7.952], [0.618, 2.073, 10.147], [10.304, 8.426, 6.008], [5.852, 3.643, 15.786], [1.853, 0.997, 5.913], [1.003, 9.328, 11.484], [6.622, 3.364, 10.763], [4.444, 0.203, 14.412], [5.353, 4.293, 12.978], [1.775, 1.754, 11.21], [9.912, 2.078, 6.026], [6.963, 6.157, 5.97], [7.74, 4.847, 12.61], [0.869, 4.591, 9.226], [3.625, 4.202, 6.071], [1.872, 6.428, 7.47], [2.168, 8.352, 12.042], [7.797, 8.498, 9.286], [3.988, 9.336, 10.481], [5.939, 4.504, 9.75], [2.555, 9.386, 18.727], [3.558, 1.579, 7.84], [3.666, 2.724, 5.381], [3.715, 10.13, 15.746], [5.13, 9.763, 9.408], [3.846, 10.079, 13.059], [4.324, 0.111, 5.766], [2.386, 6.914, 5.987], [5.187, 4.408, 6.438], [7.48, 7.823, 7.873], [9.051, 7.694, 11.815], [4.714, 9.126, 6.311], [2.556, 3.998, 7.294], [10.072, 8.908, 12.102], [1.001, 3.322, 13.798], [9.336, 4.803, 12.291], [1.447, 0.319, 11.863], [6.7, 4.818, 6.816], [1.29, 4.928, 7.706], [2.124, 4.401, 14.168], [8.791, 9.778, 9.161], [6.257, 5.327, 22.349], [1.007, 8.081, 20.588], [4.49, 10.172, 17.746], [0.998, 5.353, 20.397], [8.079, 8.41, 16.437], [2.642, 3.834, 18.801], [10.018, 6.73, 17.797], [4.51, 8.083, 20.577], [4.509, 0.108, 20.392], [6.257, 0.077, 22.344], [3.286, 3.084, 16.244], [2.754, 5.328, 22.343], [9.759, 9.201, 20.886], [8.005, 1.364, 21.981], [9.764, 9.063, 18.794], [8.006, 6.613, 21.979], [1.336, 0.826, 18.476], [1.326, 7.53, 15.997], [3.243, 1.297, 18.269], [4.507, 1.366, 21.975], [4.505, 2.832, 20.586], [4.445, 2.978, 17.752], [9.814, 4.122, 18.828], [9.756, 7.766, 22.413], [6.507, 6.633, 18.082], [8.301, 3.276, 17.84], [6.254, 7.768, 22.4], [4.391, 6.693, 18.595], [4.506, 6.618, 21.97], [10.262, 1.81, 17.807], [6.254, 2.518, 22.41], [6.463, 3.488, 18.621], [1.002, 2.829, 20.586], [9.754, 5.324, 22.349], [8.012, 8.078, 20.588], [10.002, 0.939, 15.871], [9.752, 3.948, 20.879], [9.753, 2.516, 22.406], [6.231, 9.212, 18.708], [4.569, 1.794, 14.257], [7.928, 8.077, 18.299], [2.753, 3.949, 20.879], [5.52, 1.22, 17.1], [2.76, 7.768, 22.4], [0.972, 8.242, 17.85], [9.76, 0.076, 22.358], [3.978, 3.84, 14.594], [2.312, 6.683, 18.441], [2.754, 2.517, 22.406], [2.76, 9.2, 20.875], [8.012, 0.102, 20.401], [4.508, 5.353, 20.393], [0.834, 10.167, 16.895], [1.005, 1.364, 21.978], [2.761, 0.076, 22.342], [4.573, 5.115, 17.573], [8.155, 4.86, 16.591], [4.33, 8.036, 17.065], [6.217, 5.598, 16.277], [6.256, 3.949, 20.88], [8.003, 2.825, 20.586], [1.003, 6.615, 21.977], [8.276, 1.998, 16.254], [6.705, 6.879, 14.791], [8.004, 5.352, 20.397], [1.101, 4.973, 18.252], [9.83, 6.337, 12.246], [8.959, 10.187, 14.731], [1.002, 0.106, 20.397], [0.608, 4.589, 16.4], [6.263, 9.201, 20.875], [7.508, 8.844, 14.582], [3.304, 7.68, 15.157], [6.017, 6.322, 12.604], [7.738, 7.937, 12.723], [4.367, 5.78, 15.118], [0.625, 2.062, 14.74], [6.593, 1.85, 15.137], [4.643, 7.694, 12.62], [7.181, 2.33, 13.285], [9.874, 6.052, 15.725], [6.04, 10.217, 14.601]]}, "run_times": ["melt and quench of 2 cells with the learned potential PET-MAD, 64 runs (154 atoms): 2,175 to 4,203 s each on 4 vCPUs (AMD EPYC, Intel Xeon).", "r²SCAN relaxation, 128 runs (154 atoms): 75 to 1,168 s each on 16 vCPUs (AMD EPYC, Intel Xeon).", "HSE06 single point, 4 runs (154 atoms): 345 to 671 s each on 16 vCPUs (AMD EPYC, Intel Xeon)."]}